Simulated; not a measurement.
{"formula": "LaCuAu2", "space_group": "C2/c", "property": "relaxed structure and formation energy", "method": {"name": "r²SCAN", "program": "dft", "known_error": "On alloys and other crystals with few anions or none in our tests, it missed measured formation enthalpies by 0.05 eV per atom and volumes by 1.5% on average. Its competing phases and elements may have used any of our builds. Put on one zero, their energies agreed within 0.13 meV per atom in nine of ten, but about one magnetic run in fifty ended in another state."}, "notes": ["A learned potential took the relaxation's first steps, and DFT finished it. No distortion of lower symmetry was looked for, except any that an order of spins or orbitals brings, so the crystal may be unstable against one.", "The values with spin–orbit coupling rest on a further run, with no atom moved. All the others leave it out.", "The hull is built from a list of measured and predicted phases of these elements, in the same method. Most of those were relaxed by a learned potential and then loosely by DFT, which in a few left the potential's cell as it was.", "In our tests the cohesive energies of 22 transition metals missed by 0.4 eV per atom on average, and a compound carries its elements' errors in proportion.", "The states at the Fermi level are averaged over about 0.1 eV.", "The formation energy is relative to double hcp La, fcc Cu and fcc Au.", "Our list of phases has no other structure of this formula, so none was compared."], "values": {"formation_energy_eV_per_atom": -0.599, "energy_above_hull_meV_per_atom": 65, "cohesive_energy_eV_per_atom": 4.27, "band_gap_eV": 0.0, "states_at_fermi_level_per_eV_per_atom": 0.57, "unenhanced_sommerfeld_coefficient_mJ_per_K2_per_mol_of_atoms": 1.35, "density_g_per_cm3": 11.9, "volume_Å3_per_atom": 20.81, "magnetic_order": "none", "formation_energy_with_spin_orbit_eV_per_atom": -0.608, "band_gap_with_spin_orbit_eV": 0.0, "states_at_fermi_level_with_spin_orbit_per_eV_per_atom": 0.57, "dimensions_of_bonding": 3, "is_polar": false, "nearest_neighbours_Å": {"Cu–Au": 2.59, "La–Au": 3.12}, "neighbours": {"La": "8 Au at 3.12 to 3.25 Å and 4 Cu (2 at 3.14 and 2 at 3.18 Å)", "Cu": "4 Au (2 at 2.59 and 2 at 2.65 Å), 2 Cu at 2.71 Å and 4 La (2 at 3.14 and 2 at 3.18 Å)", "Au": "2 Cu at 2.59 and 2.65 Å, 4 Au at 2.82 to 3.20 Å and 4 La at 3.12 to 3.25 Å"}, "lowest_mixture_of_other_formulas": [{"formula": "LaAu2", "space_group": "P6/mmm", "share_of_atoms": 0.75, "formation_energy_eV_per_atom": -0.885, "structure_is_by_analogy": true}, {"formula": "Cu", "share_of_atoms": 0.25}], "energy_above_that_mixture_meV_per_atom": 65}, "structure": {"cell": {"a": 5.443, "b": 13.052, "c": 5.412, "beta": 120.01}, "sites": [["La", "4e", 0, 0.1231, 0.25], ["Cu", "4e", 0, 0.4978, 0.25], ["Au", "8f", 0.1777, 0.3403, 0.0913]], "relaxed_in": "r²SCAN", "before_relaxation": {"source": "a calculated one from the Alexandria database", "space_group": "C2/c", "cell": {"a": 5.459, "b": 13.231, "c": 5.447, "beta": 120.02}, "sites": [["La", "4e", 0, 0.1229, 0.25], ["Cu", "4e", 0, 0.4986, 0.25], ["Au", "8f", 0.1761, 0.3392, 0.0926]]}}, "notes_on_the_results": {"notes": ["No lower state came from starting with parallel or opposed spins."]}, "run_times": {"relaxation_and_ground_state": ["The learned potential PET-MAD, first guess at the structure, which DFT may not use (8 atoms): 15 s on 4 vCPUs (AMD EPYC).", "r²SCAN single point, 4 runs (8 atoms): from 13 s (224 k-points, light settings) to 16 s (256 k-points, light settings) on 4 vCPUs (AMD EPYC), summing to 60 s.", "r²SCAN single point, 9 runs: from 8 s (8 atoms, 245 k-points, spin-polarised, light settings) to 31 s (16 atoms, 128 k-points, spin-polarised, light settings) on 16 vCPUs (AMD EPYC), summing to 2.5 min.", "r²SCAN relaxation (8 atoms, 240 k-points, 5 steps): 15 s on 16 vCPUs (AMD EPYC).", "r²SCAN single point with band energies (8 atoms, 252 k-points, bands at 406 k-points): 21 s on 16 vCPUs (AMD EPYC).", "r²SCAN single point with density of states (8 atoms, 108 k-points, 864-point k-mesh for the density of states): 14 s on 16 vCPUs (AMD EPYC).", "r²SCAN+SOC single point with density of states (8 atoms, 108 k-points, 864-point k-mesh for the density of states): 31 s on 16 vCPUs (AMD EPYC).", "Together these used 66 vCPU-minutes."]}}